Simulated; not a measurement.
{"formula": "SiS2", "space_group": "P2_1/c", "property": "point defect", "of": {"defect": "Ti on Si's site"}, "method": {"name": "HSE06 supercell at one k-point, with the atoms held where r²SCAN+rVV10 left them after a search in PBEsol, and corrected for its size", "program": "VASP 6.6.1, with our DFT code for the band gap and the permittivities, and pydefect 0.10.1 for the correction", "known_error": "This sort of defect wasn't checked systematically, but donors' levels deeper than 0.1 eV were 0.3 eV from measured ones on average, and anion vacancies' 0.5 eV; it binds localised holes less deeply than our study in r²SCAN, by up to 2 eV in the widest gaps."}, "notes": ["Charges from +2 to −2 were calculated, in a supercell of 48 atoms whose images lie 10.8 Å apart. There, at one mean-value k-point, away from Γ, VASP relaxed 17 defect structures with PBEsol, and then, with r²SCAN+rVV10, the best at each charge that the defect held. A relaxation stops, often at its first step in the second functional, once it is predicted to gain under 4 meV more in the first or 8 meV in the second, and that gain is counted. One that runs out of steps may have up to 50 meV left. The size correction (after Kumagai and Oba) uses a static permittivity of 4.1 to 6.7 by axis.", "Where Ti has a partly filled d or f shell, its levels are less sure, since its structures and spins are r²SCAN's, and a hybrid too can misplace such a shell.", "An electron that might trap itself beside it wasn't sought. Only the nearest neighbours are listed, so longer bonds may be left out.", "The remaining notes are on the crystal's structure and ground state.", "The gap in r²SCAN+rVV10 is typically 20 to 30% too narrow, by our tests."], "caution": "Some of these results are doubtful; see the notes after them.", "values": {"host_band_gap_eV": 4.08, "stable_charges": [0, -1], "transition_levels": [{"charges": "0/-1", "above_valence_band_eV": 2.74, "below_conduction_band_eV": 1.34}]}, "structure": {"cell": {"a": 6.192, "b": 7.814, "c": 5.843, "beta": 103.78}, "sites": [["Si", "4e", 0.1223, 0.1352, 0.1171], ["S", "4e", 0.2286, 0.6065, 0.5115], ["S", "4e", 0.2521, 0.1412, 0.4903]], "relaxed_in": "r²SCAN+rVV10", "starting_structure": "a calculated one from the Materials Project"}, "ground_state": {"method": "r²SCAN+rVV10", "program": "our DFT code", "energy_above_hull_meV_per_atom": 0, "magnetic_order": "none"}, "notes_on_the_results": {"notes": ["VASP then ran HSE06 on five of the defect's structures and on the perfect cell, with the atoms held. Those are the states that were stable in r²SCAN or might become so, and the hybrid hasn't tested any other charge. The valence-band top is the perfect cell's highest level, moved by r²SCAN's step from its k-point to the true top, and the gap of 4.1 eV is HSE06's by our DFT code.", "As the Fermi level rises through the gap, the defect's charge goes from 0 to −1. (0/−1) lies 2.74 eV above the valence-band top and 1.34 eV below the conduction-band bottom. No positive state was found to be stable in the gap (though the crossing (+1/0) lies only 0.11 eV inside the valence band).", "Counting from the valence-band top, the study from r²SCAN+rVV10's energies, in the same gap, has (+1/0) at 0.11 eV; (0/−1) at 3.02 eV. That study's energy at a charge of +1 isn't plain r²SCAN's, whose self-interaction tends to spread a carrier. The trapped hole's energy is taken from its orbital, as calculated in the same structure without that carrier.", "At a charge of 0, it has 4 S at 2.26 to 2.29 Å, where Si had 4 S at 2.14 Å. At a charge of −1, with one unpaired electron and 90% of the atoms' spin on one Ti, it has 4 S at 2.35 Å and 1 Si at 2.84 Å, where Si had 4 S at 2.14 Å and 1 Si at 2.77 Å.", "HSE06 often makes so wide a gap too narrow, by a few tenths of an eV or, in the widest, by over 2 eV, so levels may lie further from one edge or both than is given, and one just inside the true gap may be missed."]}, "run_times": {"this_property": ["Our DFT code, r²SCAN single point, 2 runs (12 atoms): 7 s (36 k-points) and 8 s (150 k-points) on 4 vCPUs.", "Our DFT code, r²SCAN single point with band energies, 3 runs (12 atoms): from 8 s (36 k-points, bands at 20 k-points) to 20 s (36 k-points, bands at 109 k-points) on 4 vCPUs (Intel Xeon), summing to 38 s.", "Our DFT code, HSE06 single point with band energies (12 atoms, 20 k-points, bands at 5 k-points): 48 s on 16 vCPUs (AMD EPYC).", "Our DFT code, r²SCAN DFPT Γ-point phonons, permittivity and Born charges with their ground state (12 atoms, 36 k-points, further k-points of its own for the field's response): 50 s on 4 vCPUs (Intel Xeon 6975P-C).", "pydefect, finite-size charge corrections, 29 runs: 2 to 4 s each on 4 vCPUs, summing to 70 s.", "Its runs, timed or not, include those on the perfect crystal, and the semilocal search for the defect's structures."]}}